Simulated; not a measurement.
{"formula": "K3Au5Pb", "space_group": "Imma", "property": "Mössbauer parameters", "of": {"nucleus": "197Au"}, "method": {"name": "r²SCAN", "program": "dft", "known_error": "Those of linear gold(I) were 11 to 38% too small, and those of square-planar gold(III) up to 1.9 mm/s off, most of all where the measured one is near zero."}, "notes": ["Spin–orbit coupling is left out, which can move the gradients at and beside Au and Pb. In our tests it moved some heavy elements' by next to nothing, and Bi's in Bi₂Se₃ by over half.", "The line was fitted to shifts from −1.47 to +2.45 mm/s, so one outside that range may be further off."], "values": {"sites": {"Au1": {"isomer_shift_mm_per_s": null, "quadrupole_splitting_mm_per_s": -3.02, "Vzz_1e21_V_per_m2": -28.4, "asymmetry": 0.14, "Vzz_axis": "at 39° to its shortest bond (to Au)"}, "Au2": {"isomer_shift_mm_per_s": null, "quadrupole_splitting_mm_per_s": -2.73, "Vzz_1e21_V_per_m2": -25.7, "asymmetry": 0.01, "Vzz_axis": "at 38° to its shortest bond (to Au)"}, "Au3": {"isomer_shift_mm_per_s": null, "quadrupole_splitting_mm_per_s": -3.33, "Vzz_1e21_V_per_m2": -31.4, "asymmetry": 0.02, "Vzz_axis": "towards a neighbouring Pb"}}}, "structure": {"cell": {"a": 5.699, "b": 19.676, "c": 8.508}, "sites": [["K", "4e", 0, 0.25, 0.375], ["K", "8h", 0, 0.0843, 0.621], ["Au", "4a", 0, 0, 0], ["Au", "8g", 0.25, 0.0661, 0.25], ["Au", "8h", 0, 0.1437, 0.0376], ["Pb", "4e", 0, 0.25, 0.8323]], "relaxed_in": "r²SCAN", "starting_structure": "a calculated one from the Materials Project"}, "ground_state": {"method": "r²SCAN", "program": "dft", "energy_above_hull_meV_per_atom": 0, "magnetic_order": "none"}, "notes_on_the_results": {"notes": ["The parameters are for atoms at rest. Velocities are for the γ ray of 77.3 keV. The splitting has the sign of eQVzz, for the ground level's tabulated quadrupole moment Q of +547 mb (Stone, IAEA, INDC(NDS)-0833, 2021). A site's number counts its element's sites in the structure's order.", "At Au1 the isomer shift comes out as +3.50 mm/s.", "At Au2 the isomer shift comes out as +2.68 mm/s.", "At Au3 the isomer shift comes out as +4.11 mm/s.", "By Löwdin's projections in the DFT code, Au1's d orbitals hold 9.82 electrons, and dxy + dx²−y² − (dxz + dyz)/2 − dz² is +0.06, with z along the axis of Vzz; Au2's d orbitals hold 9.79 electrons, and dxy + dx²−y² − (dxz + dyz)/2 − dz² is +0.07, with z along the axis of Vzz; Au3's d orbitals hold 9.80 electrons, and dxy + dx²−y² − (dxz + dyz)/2 − dz² is +0.11, with z along the axis of Vzz. These counts move charge from anions to cations, so they compare only between sites with like neighbours, and to about 0.03 electron. A positive imbalance makes Vzz more positive, but uneven p orbitals, which aren't counted, often outweigh it.", "The isomer shift is against a source in Pt, from the density at the nucleus by a straight line that is fitted to the measured shifts of 12 sites. It misses those by nearly a fifth of their range, so the shift isn't given as a value."]}, "run_times": {"this_property": ["r²SCAN single point with electric field gradients (18 atoms, 384 k-points): 2.6 min on 4 vCPUs (Intel Xeon).", "r²SCAN single point with electric field gradients on a coarser k-mesh as a check (18 atoms, 200 k-points): 2.9 min on 4 vCPUs (Intel Xeon).", "r²SCAN single point (18 atoms, 200 k-points): 24 s on 16 vCPUs (AMD EPYC).", "Together these used 29 vCPU-minutes."]}}